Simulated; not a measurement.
{"formula": "CaZn(TeO3)2", "space_group": "C2/c", "property": "orbital make-up of the electronic states", "method": {"name": "r²SCAN+rVV10, with Löwdin's projections of the states", "program": "our DFT code", "known_error": "In our tests on 61 crystals, our DFT code and VASP agreed within 0.05 eV on a centre and 1 point on a share nine times in ten, but another choice of orbitals often changes a share by 10 to 60% of itself, and typically moves a centre by 0.1 eV, or by 0.3 for an early metal's d and 0.7 for a metal's p."}, "notes": ["Our DFT code projects the states on free atoms' orbitals, made orthogonal by Löwdin's method, and our own script averages over energy, so counts and shares are approximate.", "A shell's centre is the mean energy of the middle 80% of its filled states, over all its element's atoms, and its marks are the means around their 10% and 90% points. Its count includes its share of the bonds, so a formally empty shell has one too.", "What a shell has below the lowest energy that is counted, as in the 2s bands of N, O and F, is left out, so its count can be short.", "In our tests against measurement (in arXiv:1505.05245 and arXiv:2007.11150), r²SCAN put the d states of Zn and Cd 1.6 to 3.2 eV too high.", "Energies are from the valence-band top, and states are counted down to −12 eV, or −17 for Zn 3d and Te 5s. A shell may have gaps between its marks, so its centre is a mean and needn't be a level. Weight in a distant band can pull a mark far out, and the centre too.", "The shares of the highest filled and the lowest empty state are means over any states that are degenerate with them. Those within 0.3 eV can differ, since a flatter band nearby can outweigh that state.", "The rest of the states lies in shells that aren't named, such as most elements' outer s, or in no orbital, as between the atoms. Most metals' empty p shells aren't projected on, so their neighbours' counts and shares take in part of that weight.", "The empty d shell of Ca is projected on for the shares, and not for the counts.", "The d shell of Ca is wide enough to take in part of the neighbours' states, so its weight in the filled states can be too high.", "These states are calculated without spin–orbit coupling, which would split Te 5p.", "The remaining notes are on the crystal's structure and ground state.", "The gap in r²SCAN+rVV10 is typically 20 to 30% too narrow, by our tests."], "structure": {"cell": {"a": 8.613, "b": 13.644, "c": 5.803, "beta": 98.61}, "sites": [["Ca", "4e", 0, 0.1579, 0.25], ["Zn", "4e", 0, 0.7512, 0.25], ["Te", "8f", 0.2032, 0.4076, 0.1658], ["O", "8f", 0.0831, 0.2975, 0.0477], ["O", "8f", 0.1528, 0.1621, 0.6237], ["O", "8f", 0.1817, 0.0714, 0.0746]], "relaxed_in": "r²SCAN+rVV10", "starting_structure": "a calculated one from the Alexandria database"}, "values": {"filled_shells": {"Zn 3d": {"electrons_per_atom": 9.9, "centre_eV": -4.5, "lower_mark_eV": -5.6, "upper_mark_eV": -2.2}, "Te 5s": {"electrons_per_atom": 1.3, "centre_eV": -7.98, "lower_mark_eV": -9.7, "upper_mark_eV": -0.8}, "Te 5p": {"electrons_per_atom": 2.0, "centre_eV": -4.13, "lower_mark_eV": -5.9, "upper_mark_eV": -1.3}, "O 2p": {"electrons_per_atom": 5.1, "centre_eV": -2.51, "lower_mark_eV": -5.8, "upper_mark_eV": -0.7}}, "shares_within_0.3_eV_of_the_valence_band_top_percent": {"O 2p": 71, "Te 5s": 9, "Te 5p": 8, "Zn 3d": 6, "Ca 3d": 2, "the rest": 3}, "shares_within_0.3_eV_of_the_conduction_band_bottom_percent": {"Te 5p": 49, "O 2p": 23, "Ca 3d": 2, "Te 5s": 1, "the rest": 24}, "shares_of_the_highest_filled_state_percent": {"O 2p": 68, "Te 5s": 10, "Te 5p": 9, "Zn 3d": 8, "Ca 3d": 3, "the rest": 3}, "shares_of_the_lowest_empty_state_percent": {"Te 5p": 48, "O 2p": 22, "Ca 3d": 3, "the rest": 26}}, "ground_state": {"method": "r²SCAN+rVV10", "program": "our DFT code", "energy_above_hull_meV_per_atom": 77, "magnetic_order": "none"}, "run_times": {"this_property": ["Our DFT code, r²SCAN+rVV10 single point with density of states, 2 runs (20 atoms, 80 k-points, 640-point k-mesh for the density of states): 48 s each on 16 vCPUs (AMD EPYC).", "Of these, the runs added for the analysis of the shells (methods run: r²SCAN+rVV10) used 13 vCPU-minutes.", "Of these, the runs added for the analysis of the band edges (methods run: r²SCAN+rVV10) used 13 vCPU-minutes.", "A calculation may also rest on runs that weren't added for it."]}}